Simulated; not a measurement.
{"formula": "CdMn3I8", "space_group": "R-3m", "property": "altermagnetism and spin splitting", "method": {"name": "r²SCAN+U+rVV10 (U = 1.7 eV on Mn)", "program": "dft", "known_error": "Its classing of a given order agreed with a second analysis for all 137 antiferromagnets in our tests, so it is as sure as the calculated order and structure."}, "notes": ["These values belong to the calculated collinear order, which may well not be the real one, and another order would have others.", "The values leave out spin–orbit coupling.", "The remaining notes are on the crystal's structure and ground state.", "In our tests on five chlorides and bromides, the gap in r²SCAN with a U was up to 1.5 eV too narrow.", "With spin–orbit coupling a gap in r²SCAN+U+rVV10 is usually too narrow, so it needn't be nearer the real one than the gap without.", "r²SCAN+U+rVV10 can choose the wrong magnetic order, or give one to a crystal that really has none."], "caution": "The crystal's structure or ground state is in some doubt; see the notes after the results.", "values": {"is_altermagnet": false, "largest_spin_moment_within_a_sphere_μB": 4.63}, "structure": {"cell": {"a": 8.344, "c": 20.62}, "sites": [["Cd", "3a", 0, 0, 0], ["Mn", "9e", 0.5, 0, 0], ["I", "6c", 0, 0, 0.2526], ["I", "18h", 0.1635, 0.8365, 0.5849]], "relaxed_in": "r²SCAN+U+rVV10 (U = 1.7 eV on Mn)", "starting_structure": "a calculated one from the Alexandria database"}, "ground_state": {"method": "r²SCAN+U+rVV10", "program": "dft", "energy_above_hull_meV_per_atom": 2, "magnetic_order": "antiferromagnetic"}, "notes_on_the_results": {"notes": ["In the calculated order, spins are parallel out to 7.23 Å, and opposed in all of the Mn–Mn pairs at 7.28 Å and in none at 8.34 Å. The real crystal's pattern can be another.", "It isn't an altermagnet, since a translation takes one spin's atoms to the other's, which makes the two spins' bands the same at every k-point. None of the orders that were searched is one.", "The remaining notes are on the crystal's structure and ground state.", "The crystal's relaxation began in space group C2/m with 12 atoms in the primitive cell, and ended within 0.03 Å of the higher symmetry of space group R-3m.", "The ground state's band edges weren't searched for again with spin–orbit coupling, so its gap with that may be too wide."]}}